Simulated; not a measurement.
{"formula": "Ca2Rh3IrAs4", "space_group": "P-4m2", "property": "electric field gradients and quadrupole couplings", "method": {"name": "r²SCAN", "program": "dft", "known_error": "In our tests on 74 crystals, 83 quadrupole couplings of various elements lay typically 10% from the measured ones, and within 25% four times in five, though small ones can be far off."}, "notes": ["Spin–orbit coupling is left out, which can move the gradients at and beside Ir. In our tests it moved some heavy elements' by next to nothing, and Bi's in Bi₂Se₃ by over half."], "caution": "Some of these results are doubtful; see the notes after them.", "structure": {"cell": {"a": 4.209, "c": 10.078}, "sites": [["Ca", "2g", 0, 0.5, 0.2563], ["Rh", "1a", 0, 0, 0], ["Rh", "2g", 0, 0.5, 0.6243], ["Ir", "1b", 0.5, 0.5, 0], ["As", "1c", 0.5, 0.5, 0.5], ["As", "1d", 0, 0, 0.5], ["As", "2g", 0, 0.5, 0.8638]], "relaxed_in": "r²SCAN", "starting_structure": "a calculated one from the Alexandria database"}, "values": {"sites": null}, "ground_state": {"method": "r²SCAN", "program": "dft", "energy_above_hull_meV_per_atom": 62, "magnetic_order": "none"}, "notes_on_the_results": {"notes": ["The gradients are for atoms at rest. Vzz is the tensor's principal value of largest size, in 10²¹ V/m², and η its asymmetry. C_Q is the size of eQVzz/h, for ¹⁹¹Ir, which has spin 3/2 and Q = +816 mb (Stone, IAEA, INDC(NDS)-0833, 2021). A site's number counts its element's sites in the structure's order. None is given as a value, since a gradient at Ir didn't settle.", "The gradient at Ir didn't settle, since its Vzz of about +0.07 changes by 0.08 on a coarser mesh of k-points.", "Vzz at other sites: Ca +0.52, Rh1 −2.98, Rh2 −3.25, As1 −10.7, As2 −10.4, As3 −5.92.", "At another element's site that isn't called unsure, a coarser mesh of k-points may change the gradient by up to a quarter, or by 0.04 × 10²¹ V/m² where it is small."]}, "run_times": {"this_property": ["r²SCAN single point with electric field gradients (10 atoms, 2,250 k-points, 800 eV cutoff): 99 s on 16 vCPUs (AMD EPYC).", "r²SCAN single point with electric field gradients (10 atoms, 1,024 k-points, 800 eV cutoff): 2.3 min on 4 vCPUs (AMD EPYC).", "Together these used 36 vCPU-minutes."]}}